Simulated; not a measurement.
{"formula": "NaFeZr2F11", "space_group": "C2/m", "property": "surface energy and band edges", "of": {"face": "(0 0 1)", "termination": "half a plane of NaF2, with F at 0.75 Å beneath it as cut"}, "method": {"name": "r²SCAN+U (U = 2.5 eV on Fe) on a slab", "program": "dft"}, "notes": ["The cut leaves half of one plane on each side, and a face that ends in a whole plane can have very different values.", "The cut breaks 12.9 Na–F (2.20 to 2.74 Å) and 6.5 Zr–F (2.15 Å) bonds per nm², for the two new faces together.", "In the slab, the orbitals that have a U started from the crystal's own filling. The free atoms were slightly shaken. The outer ions' other fillings weren't searched, and one may lie lower.", "The slab is bare and stoichiometric. A learned potential (PET-OMat) chose its cut and starting positions, from which r²SCAN+U relaxed it.", "The remaining notes are on the crystal's structure and ground state.", "In our tests on five chlorides and bromides, the gap in r²SCAN with a U was up to 1.5 eV too narrow. We have tested no fluoride, whose gap may be several eV too narrow.", "r²SCAN+U can choose the wrong magnetic order, or give one to a crystal that really has none."], "caution": "Some of these results are doubtful; see the notes after them.", "structure": {"cell": {"a": 9.152, "b": 6.764, "c": 7.823, "beta": 116.49}, "sites": [["Na", "2a", 0, 0, 0], ["Fe", "2c", 0, 0, 0.5], ["Zr", "4i", 0.4948, 0, 0.7654], ["F", "2d", 0, 0.5, 0.5], ["F", "4g", 0, 0.3294, 0], ["F", "4i", 0.2457, 0, 0.6514], ["F", "4i", 0.267, 0, 0.1068], ["F", "8j", 0.0188, 0.2078, 0.3094]], "relaxed_in": "r²SCAN+U (U = 2.5 eV on Fe)", "starting_structure": "a measured one from the Crystallography Open Database", "slab": {"atoms": 60, "thickness_A": 14.0, "surface_cell": {"a": 5.69, "b": 11.13, "gamma": 77.8}}}, "values": {"surface_energy_J_per_m2": null, "ionisation_energy_eV": null, "electron_affinity_eV": null}, "ground_state": {"method": "r²SCAN+U", "program": "dft", "energy_above_hull_meV_per_atom": 3, "magnetic_order": "antiferromagnetic", "kind_of_order_is_decided_in_this_method": false}, "notes_on_the_results": {"notes": ["Those differ slightly, which adds to the error of any difference between the runs, and can by itself fail a check.", "More than 3.5 Å below the face, neighbouring atoms move 0.7 Å against each other as the slab relaxes, so it may no longer be a piece of this crystal. So its figures are unreliable, and none is given as a value.", "The remaining notes are on the crystal's structure and ground state.", "The magnetic order is undecided, since the lowest states are too close to rank with confidence.", "The gap depends on the order: in r²SCAN+U and on the same k-points, another state, with a net moment of 4.0 μB per formula unit, has a gap that is 0.05 eV narrower."], "on_the_method": {"known_error": "None applies, since it gives no value."}}, "run_times": {"this_property": ["The learned potential PET-OMat, first guess at the structure, which DFT may not use (30 atoms): 13 s on 4 vCPUs (AMD EPYC).", "The learned potential PET-OMat, screening and relaxations of candidate slabs, 4 runs: from 79 s (at most 96 atoms, 1 face) to 9.2 min (at most 96 atoms, 8 faces) on 16 vCPUs (AMD EPYC), summing to 21 min.", "r²SCAN+U relaxation in a fixed cell, with its SCF unconverged, 2 runs (spin-polarised, cell with vacuum): 16 min (60 atoms, 9 k-points) and 54 min (90 atoms, 4 k-points, 2 steps) on 16 vCPUs (Intel Xeon).", "r²SCAN+U relaxation in a fixed cell, 2 runs (spin-polarised, cell with vacuum): 34 min (60 atoms, 9 k-points, 8 steps) and 4.2 h (90 atoms, 4 k-points, 10 steps) on 32 vCPUs (Intel Xeon).", "r²SCAN+U single point, 11 runs (spin-polarised): from 14 s (30 atoms, 24 k-points) to 7.7 min (90 atoms, 12 k-points, cell with vacuum) on 16 vCPUs, summing to 25 min.", "r²SCAN+U relaxation in a fixed cell, 7 runs (spin-polarised): from 45 s (30 atoms, 24 k-points, 6 steps) to 9.7 min (90 atoms, 9 k-points, cell with vacuum, 8 steps) on 16 vCPUs, summing to 33 min.", "r²SCAN+U single point with band energies, 4 runs (spin-polarised): from 10 s (30 atoms, 20 k-points, bands at 1 k-point) to 9.6 min (90 atoms, 12 k-points, bands at 29 k-points, cell with vacuum) on 16 vCPUs (Intel Xeon), summing to 18 min.", "r²SCAN+U single point, with its SCF unconverged (90 atoms, 12 k-points, spin-polarised, cell with vacuum): 88 min on 16 vCPUs (Intel Xeon).", "r²SCAN+U single point (90 atoms, 12 k-points, spin-polarised, cell with vacuum): 37 min on 32 vCPUs (Intel Xeon).", "HSE06 single point with band energies (30 atoms, 12 k-points, bands at 3 k-points, spin-polarised): 74 s on 16 vCPUs (Intel Xeon).", "HSE06 single point, with its SCF unconverged (60 atoms, 6 k-points, spin-polarised, cell with vacuum): 15 min on 16 vCPUs (Intel Xeon).", "HSE06 single point (60 atoms, 6 k-points, spin-polarised, cell with vacuum): 2.4 h on 16 vCPUs (Intel Xeon).", "Together these used 283 vCPU-hours.", "These runs were for 4 cuts of its faces together."]}}